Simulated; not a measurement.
{"formula": "Li5CuF8", "space_group": "R-3m", "property": "Bader charges", "method": {"name": "r²SCAN, with Bader's analysis of the density", "program": "our DFT code", "known_error": "In our tests on over 100 crystals, our DFT code's and VASP's mean charges of an element differed by 0.01 e in the median, and by about 0.3 e at most, in perchlorates, where our DFT code's match a calculation with all the electrons."}, "notes": ["Sites are numbered by element in the order of the structure's list, and are given only where an element's atoms differ by 0.05 e or more.", "A Bader charge is not an oxidation state: in a salt it's usually smaller, and in an alloy it also counts how the atoms share the space.", "Our own script averages the atoms' charges, and gives any maximum of the density on a bond between two like atoms of a non-metal or metalloid to those atoms.", "The remaining notes are on the crystal's structure and ground state.", "r²SCAN can choose the wrong magnetic order, or give one to a crystal that really has none."], "caution": "The crystal's structure or ground state is in some doubt; see the notes after the results.", "structure": {"cell": {"a": 5.709, "c": 14.452}, "sites": [["Li", "6c", 0, 0, 0.359], ["Li", "9d", 0.5, 0, 0.5], ["Cu", "3a", 0, 0, 0], ["F", "6c", 0, 0, 0.2338], ["F", "18h", 0.1545, 0.8455, 0.0772]], "relaxed_in": "r²SCAN", "starting_structure": "a calculated one from the Materials Project"}, "values": {"mean_charges_e": {"Li": 0.91, "Cu": 1.74, "F": -0.79}, "charges_of_unlike_sites_e": {"F1": -0.9, "F2": -0.75}, "mean_basin_volumes_Å3": {"Li": 2.9, "Cu": 6.9, "F": 14.3}}, "ground_state": {"method": "r²SCAN", "program": "our DFT code", "energy_above_hull_meV_per_atom": 9, "magnetic_order": "antiferromagnetic"}, "notes_on_the_results": {"notes": ["The remaining notes are on the crystal's structure and ground state.", "Learned potentials relaxed some other structures of this formula and put them higher, and DFT didn't calculate them, so one may still be lower.", "Without a U, the gap in r²SCAN of a compound with moments on an open d shell can be several times too narrow."]}, "run_times": {"this_property": ["Our DFT code, r²SCAN single point with Bader charges (28 atoms, 216 k-points, spin-polarised): 96 s on 16 vCPUs (Intel Xeon)."]}}